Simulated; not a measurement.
{"material": "amorphous Sb₁₆Ge₁₄Se₅₃Te₁₇", "family": "selector and phase-change alloys", "design": {"base": "Se", "second": "Ge", "second_percent": 14, "third": "Te", "third_percent": 17, "fourth": "Sb", "fourth_percent": 16}, "nominal_atomic_percent": {"Ge": 14.0, "Sb": 16.0, "Se": 53.0, "Te": 17.0}, "method": "One cell of this glass, which learned potentials quenched from the melt and DFT then relaxed. One cell's values scatter about the glass's. The melts were cooled under a load, which was chosen to bring six trial glasses near their measured densities. So fast a quench leaves more disorder than a real glass has, and the composition may really crystallise or unmix. VASP then calculated the cells in r²SCAN+rVV10 at one k-point, without spin. A cell counts as relaxed if no force is over 0.15 eV/Å. A learned potential proposes how the ions follow a strain or a field, and directions in which it slides are pinned. That can leave one cell's modulus a fifth too high. The moduli are Voigt's averages, an upper bound. Neighbours are counted within 0.4 Å of the sum of their covalent radii but not across four-membered rings, and their means are over the atoms. The mean bond length averages each kind of bond's median. The formation energy is from the elements' crystals and molecules, whose runs had their own cutoff and k-meshes, with no correction. The electrons' responses are plain r²SCAN's. The spectrum is of independent electrons on a finer mesh, with the empty bands raised by HSE06's shift. Tauc's line is fitted where α is 100,000 to 400,000 per cm. The index is at 1550 nm, from that spectrum alone. The index leaves out the defects' absorption, below the Tauc gap or under 0.25 eV in r²SCAN. A nearly gapless cell's index can be a fifth from the others'.", "check_against_measurements": {"summary": "Against measurements on chalcogenide films and glasses, this method's mean error, and its root-mean-square error in a change, were: density 3% low and 4% (32 cases, and 1 with no value); Young's modulus 14% low and 20% (32 cases); index 7% high and 11% (18 cases); dielectric constant κ 4% high and 24% (8 cases, and 2 with no value); Tauc gap 22% low and 29% (27 cases). Over amorphous materials of all sorts, they were 1% high and 2% for 50 bond lengths, and 1% high and 13% for 53 coordination numbers. Between like materials the Tauc gap did no better than predicting no change. There were too few cases to judge dielectric constant κ. No formation energy or thermal conductivity was compared.", "properties": {"density": {"bar": "met", "least_change_taken_as_resolved": "10%"}, "Young's modulus": {"bar": "missed, with an error in a change of 20%, against a bar of 13% and 44% for predicting no change", "least_change_taken_as_resolved": "22%"}, "refractive index": {"bar": "missed, with an error in a change of 11%, against a bar of 3.5% and 22% for predicting no change", "least_change_taken_as_resolved": "13%"}, "mean bond length": {"bar": "missed, with an error in a change of 2.7% among films, against a bar of 2% and 22% for predicting no change", "least_change_taken_as_resolved": "4%"}, "mean coordination number": {"bar": "missed, with an error in a change of 13% (15% among films), against a bar of 10% and 69% for predicting no change", "least_change_taken_as_resolved": "17%"}}, "failed": {"Tauc gap, between like materials": "an error in a change of 29%, against a bar of 9% and 24% for predicting no change"}}, "atoms_in_the_cell": {"Ge": 14, "Sb": 16, "Se": 53, "Te": 17}, "density_g_per_cm3": 4.892, "youngs_modulus_gpa": 16.265, "mean_coordination": 2.48, "mean_bond_length_angstrom": 2.551, "formation_energy_ev_per_atom": -0.133, "bulk_modulus_gpa": 14.161, "shear_modulus_gpa": 6.215, "failures": [], "structure_from_the_learned_potential": {"cubic_cell_side_angstrom": 14.672, "positions_angstrom": {"Ge": [[11.847, 8.28, 13.128], [7.881, 12.482, 1.12], [7.686, 12.381, 12.109], [1.354, 4.821, 1.884], [2.429, 3.043, 13.582], [1.233, 13.328, 10.778], [2.01, 10.663, 1.614], [9.145, 9.046, 2.603], [4.253, 2.576, 2.015], [5.55, 5.587, 12.963], [11.262, 5.522, 7.601], [0.137, 12.29, 14.476], [11.581, 5.198, 13.311], [8.514, 7.459, 6.028]], "Sb": [[2.686, 3.573, 4.953], [12.544, 8.84, 2.539], [0.297, 4.811, 7.433], [7.87, 4.354, 7.525], [14.294, 0.218, 2.092], [1.865, 12.701, 7.55], [6.048, 8.945, 11.622], [10.749, 8.868, 8.982], [4.926, 12.409, 10.053], [4.293, 10.348, 4.398], [3.225, 5.125, 10.032], [11.287, 0.541, 7.937], [1.041, 7.675, 4.086], [5.746, 13.811, 3.85], [8.1, 5.627, 0.428], [11.247, 11.543, 12.509]], "Se": [[3.367, 12.746, 4.242], [6.648, 6.743, 7.265], [0.997, 7.144, 1.542], [13.228, 7.486, 4.66], [9.0, 13.405, 13.853], [12.212, 3.511, 11.816], [10.055, 6.853, 12.455], [5.701, 13.356, 1.235], [12.59, 3.603, 7.215], [14.218, 13.409, 12.461], [12.922, 12.874, 1.127], [2.076, 12.986, 0.989], [12.783, 9.604, 11.416], [9.796, 1.423, 9.854], [0.435, 3.464, 0.142], [0.638, 9.975, 14.421], [1.889, 2.057, 11.497], [0.406, 14.477, 8.892], [3.131, 5.291, 13.169], [1.817, 11.258, 9.773], [11.143, 9.968, 14.595], [6.958, 3.808, 13.596], [10.127, 5.777, 5.496], [9.474, 9.463, 6.773], [12.228, 11.09, 8.674], [2.792, 1.412, 3.472], [10.81, 4.042, 0.534], [6.549, 2.338, 2.632], [9.637, 5.298, 9.269], [3.747, 4.895, 2.098], [0.097, 13.975, 4.468], [4.35, 13.5, 7.738], [3.24, 6.2, 7.541], [0.502, 4.772, 9.988], [5.872, 6.321, 10.729], [6.788, 3.162, 9.621], [3.98, 1.565, 14.565], [0.271, 4.225, 3.876], [10.536, 7.248, 1.881], [7.741, 10.087, 0.943], [13.403, 6.643, 13.782], [7.099, 13.871, 10.385], [1.47, 2.505, 6.993], [3.48, 9.142, 12.21], [10.753, 10.404, 3.654], [9.128, 10.655, 11.261], [12.691, 7.317, 8.169], [6.007, 7.273, 14.514], [4.151, 9.738, 1.829], [7.445, 7.959, 3.931], [0.806, 10.299, 3.665], [9.106, 13.425, 2.973], [5.735, 11.485, 13.02]], "Te": [[9.595, 1.882, 6.064], [12.323, 13.456, 5.238], [11.417, 14.657, 11.207], [1.911, 8.314, 8.132], [1.921, 7.653, 10.872], [11.208, 1.796, 13.474], [5.925, 9.98, 8.994], [6.894, 11.397, 4.716], [4.541, 2.565, 8.531], [7.604, 0.064, 6.649], [9.663, 12.914, 7.36], [13.311, 11.073, 6.393], [9.808, 1.024, 1.891], [12.059, 1.585, 3.31], [5.52, 2.621, 5.959], [3.327, 14.542, 11.712], [7.171, 4.813, 3.074]]}}, "structure_relaxed_by_dft": {"cubic_cell_side_angstrom": 14.68, "positions_angstrom": {"Ge": [[11.799, 8.225, 13.157], [7.932, 12.507, 1.219], [7.651, 12.292, 12.198], [1.451, 4.848, 1.853], [2.486, 3.032, 13.542], [1.018, 13.34, 10.849], [2.023, 10.717, 1.612], [9.17, 9.122, 2.672], [4.378, 2.603, 1.96], [5.597, 5.68, 12.983], [11.387, 5.525, 7.621], [0.107, 12.381, 14.536], [11.437, 5.093, 13.368], [8.626, 7.326, 5.994]], "Sb": [[2.78, 3.583, 4.939], [12.616, 8.956, 2.534], [0.392, 4.823, 7.428], [8.055, 4.204, 7.62], [14.333, 0.296, 2.169], [1.692, 12.875, 7.58], [5.864, 8.953, 11.732], [10.795, 8.864, 8.993], [4.735, 12.309, 10.175], [4.289, 10.368, 4.45], [3.241, 5.164, 10.01], [11.259, 0.482, 7.451], [1.115, 7.719, 4.036], [5.867, 13.789, 4.037], [8.262, 5.724, 0.495], [11.234, 11.466, 12.352]], "Se": [[3.428, 12.797, 4.34], [6.764, 6.457, 7.16], [1.083, 7.165, 1.482], [13.306, 7.491, 4.579], [8.998, 13.371, 13.879], [12.467, 3.423, 12.03], [9.984, 6.835, 12.462], [5.744, 13.398, 1.369], [12.73, 3.608, 7.27], [14.032, 13.459, 12.551], [12.97, 12.923, 1.307], [2.107, 13.042, 0.989], [12.779, 9.495, 11.41], [10.063, 1.87, 9.367], [0.517, 3.489, 0.126], [0.601, 10.054, 14.454], [1.93, 2.028, 11.464], [0.267, 14.624, 9.007], [3.172, 5.287, 13.089], [1.548, 11.309, 9.688], [11.19, 10.062, 14.531], [7.061, 3.966, 13.64], [10.215, 5.594, 5.52], [9.56, 9.345, 6.725], [12.217, 11.139, 8.656], [2.94, 1.424, 3.461], [10.443, 4.109, 0.6], [6.695, 2.325, 2.432], [9.748, 5.403, 9.308], [3.85, 4.923, 2.026], [0.127, 14.239, 4.642], [4.229, 13.529, 7.917], [3.33, 6.224, 7.513], [0.584, 4.709, 10.004], [5.935, 6.381, 10.716], [6.69, 3.343, 9.774], [4.059, 1.582, 14.517], [0.365, 4.224, 3.847], [10.585, 7.376, 1.916], [7.732, 10.106, 1.041], [13.267, 6.543, 13.911], [6.843, 13.853, 10.616], [1.559, 2.486, 6.972], [3.289, 9.325, 12.165], [10.791, 10.545, 3.597], [9.015, 10.551, 11.243], [12.781, 7.349, 8.178], [5.863, 7.514, 14.368], [4.149, 9.776, 1.848], [7.514, 7.914, 3.961], [0.82, 10.35, 3.674], [9.083, 13.571, 3.058], [5.791, 11.29, 13.235]], "Te": [[9.345, 1.381, 5.554], [12.512, 13.156, 5.015], [10.631, 14.55, 10.817], [2.011, 8.348, 8.087], [1.882, 7.707, 10.824], [11.143, 1.473, 13.042], [5.999, 10.048, 9.042], [6.911, 11.322, 4.841], [4.531, 2.61, 8.566], [7.451, 14.625, 7.005], [9.56, 12.907, 7.824], [13.366, 10.89, 6.397], [9.866, 1.049, 1.745], [12.049, 1.711, 3.224], [5.576, 2.626, 6.035], [3.176, 14.43, 11.814], [7.278, 4.748, 3.052]]}}, "run_times": ["melt and quench on a learned NEP in LAMMPS, and an anneal on PET-MAD-S 1.6, 6 runs (100 atoms): 1,089 to 1,115 s each on 4 vCPUs (AMD EPYC).", "r²SCAN+rVV10 relaxation in VASP, 6 runs (100 atoms): 415 to 1,372 s each on 16 vCPUs (AMD EPYC, Intel Xeon).", "r²SCAN response to a field in VASP, 4 runs (100 atoms): 1,643 to 2,824 s each on 16 vCPUs (AMD EPYC, Intel Xeon).", "r²SCAN+rVV10 force constants in VASP, 4 runs (100 atoms): 646 to 887 s each on 16 vCPUs (AMD EPYC).", "r²SCAN+rVV10 elastic constants in VASP, 6 runs (100 atoms): 925 to 1,390 s each on 16 vCPUs (AMD EPYC, Intel Xeon).", "HSE06 levels in VASP, 4 runs (100 atoms): 171 to 228 s each on 16 vCPUs (AMD EPYC, Intel Xeon).", "r²SCAN optical spectrum in VASP, 4 runs (100 atoms): 361 to 761 s each on 16 vCPUs (AMD EPYC)."]}